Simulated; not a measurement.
{"formula": "RbLiF2", "space_group": "C2/c", "property": "surface energy and band edges", "of": {"face": "(0 1 0)", "termination": "2 Li, with F at 0.13 Å beneath it as cut"}, "method": {"name": "r²SCAN on a slab, with HSE06 for the band edges that are marked so", "program": "dft", "known_error": "In our tests on ten faces, ionisation energies were on average 0.4 eV off in HSE06 and 0.8 in r²SCAN, and up to 1.1 and 1.7 too low (MgO), and seven faces' affinities 0.3 and 0.4 eV off on average, and up to 0.9 and 1.2; the surface energy is untested."}, "notes": ["The band edges are the crystal's own, and leave out the face's states in the gap.", "The cut breaks 8.9 Li–F (1.87 Å) and 8.9 Rb–F (3.09 Å) bonds per nm², for the two new faces together.", "The slab is bare and stoichiometric. A learned potential (PET-OMat) chose its cut and starting positions, from which r²SCAN relaxed it, with its middle held. A reconstruction may have been missed.", "The remaining notes are on the crystal's structure and ground state.", "The gap of a halide in r²SCAN is typically 25 to 35% too narrow, by our tests."], "caution": "Some of these results are doubtful; see the notes after them.", "structure": {"cell": {"a": 5.784, "b": 11.101, "c": 7.797, "beta": 96.1}, "sites": [["Rb", "8f", 0.2322, 0.0909, 0.4319], ["Li", "8f", 0.2429, 0.1982, 0.8608], ["F", "4e", 0, 0.3139, 0.25], ["F", "4e", 0, 0.8862, 0.25], ["F", "8f", 0.2096, 0.3607, 0.9159]], "relaxed_in": "r²SCAN", "starting_structure": "a calculated one from the Materials Project", "slab": {"atoms": 48, "thickness_A": 16.7, "surface_cell": {"a": 5.78, "b": 7.8, "gamma": 83.9}}}, "values": {"surface_energy_J_per_m2": 0.35, "ionisation_energy_eV": 7.14, "electron_affinity_eV": -0.17, "ionisation_energy_hse06_eV": 8.22, "electron_affinity_hse06_eV": -0.37, "filled_surface_states_above_valence_top_eV": 0.27, "tensile_surface_stress_averaged_over_directions_N_per_m": 0.2, "outer_atoms_move_out_from_slab_middle_A": {"Li": -0.2}}, "ground_state": {"method": "r²SCAN", "program": "dft", "energy_above_hull_meV_per_atom": 4, "magnetic_order": "none"}, "notes_on_the_results": {"notes": ["The slab's lowest empty level lies 0.6 eV below the crystal's conduction band. It isn't counted as a state of the face, since it is bound by under 0.7 eV, if at all, and so probably spreads into the vacuum.", "The gap is wider than any in our tests, so the band edges may be off by more than in those.", "Another cut of this face gives 0.26 J/m²."]}, "run_times": {"this_property": ["The learned potential PET-OMat, first guess at the structure, which DFT may not use (16 atoms): 11 s on 4 vCPUs (AMD EPYC).", "The learned potential PET-OMat, screening and relaxations of candidate slabs, 3 runs (at most 128 atoms): from 81 s (1 face) to 10 min (14 faces) on 16 vCPUs (AMD EPYC), summing to 13 min.", "r²SCAN relaxation in a fixed cell, 10 runs (9 k-points, cell with vacuum): from 10 s (32 atoms, 5 steps) to 36 s (48 atoms, 8 steps) on 16 vCPUs (AMD EPYC), summing to 3.1 min.", "r²SCAN single point, 10 runs: from 14 s (16 atoms, 4×4×4 k-mesh) to 42 s (32 atoms, 12 k-points, cell with vacuum) on 4 vCPUs (AMD EPYC), summing to 3.6 min.", "r²SCAN single point, 8 runs (cell with vacuum): from 12 s (32 atoms, 12 k-points) to 20 s (48 atoms, 16 k-points) on 16 vCPUs (AMD EPYC), summing to 2.1 min.", "r²SCAN single point with band energies, 5 runs (48 atoms, cell with vacuum): from 37 s (12 k-points, bands at 20 k-points) to 49 s (12 k-points, bands at 29 k-points) on 16 vCPUs (AMD EPYC), summing to 3.5 min.", "r²SCAN single point with band energies, 2 runs (16 atoms, bands at 1 k-point): 7 s (24 k-points) and 8 s (30 k-points) on 4 vCPUs (AMD EPYC).", "HSE06 single point with band energies (16 atoms, 24 k-points, bands at 2 k-points): 11 s on 16 vCPUs (AMD EPYC).", "HSE06 single point, 5 runs (32 atoms, cell with vacuum): from 24 s to 28 s (both of those: 6 k-points) on 16 vCPUs (AMD EPYC), summing to 2.1 min.", "Together these used 6.6 vCPU-hours.", "These runs were for 5 cuts of its faces together."]}}